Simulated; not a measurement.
{"formula": "Rb4KH5", "space_group": "Immm", "property": "relaxed structure and formation energy", "method": {"name": "r²SCAN+rVV10", "program": "dft"}, "notes": ["A learned potential took the relaxation's first steps, and DFT finished it. No distortion of lower symmetry was looked for, except any that an order of spins or orbitals brings, so the crystal may be unstable against one.", "The hull is built from a list of measured and predicted phases of these elements, in the same method. Most of those were relaxed by a learned potential and then loosely by DFT, which in a few left the potential's cell as it was.", "The formation energy leaves out zero-point energy, which matters with so much hydrogen.", "A label such as Rb1 counts that element's sites, in the structure's order.", "The formation energy is relative to bcc Rb, bcc K and H₂ molecules.", "The gap in r²SCAN+rVV10 is typically 20 to 30% too narrow, by our tests."], "structure": {"cell": {"a": 4.151, "b": 5.893, "c": 20.83}, "sites": [["Rb", "4i", 0, 0, 0.1979], ["Rb", "4i", 0, 0, 0.4013], ["K", "2a", 0, 0, 0], ["H", "2d", 0.5, 0, 0.5], ["H", "4j", 0.5, 0, 0.0941], ["H", "4j", 0.5, 0, 0.2989]], "relaxed_in": "r²SCAN+rVV10", "before_relaxation": {"source": "a calculated one from the Alexandria database", "space_group": "Immm", "cell": {"a": 4.181, "b": 5.932, "c": 20.962}, "sites": [["Rb", "4i", 0, 0, 0.1981], ["Rb", "4i", 0, 0, 0.4019], ["K", "2a", 0, 0, 0], ["H", "2d", 0.5, 0, 0.5], ["H", "4j", 0.5, 0, 0.0944], ["H", "4j", 0.5, 0, 0.2992]]}}, "values": {"formation_energy_eV_per_atom": -0.282, "energy_above_hull_meV_per_atom": 3, "cohesive_energy_eV_per_atom": 1.87, "band_gap_eV": 3.3, "gap_is_direct": true, "least_direct_gap_eV": 3.3, "density_g_per_cm3": 2.52, "volume_Å3_per_atom": 25.48, "magnetic_order": "none", "dimensions_of_bonding": 3, "is_polar": false, "nearest_neighbours_Å": {"K–H": 2.86, "Rb–H": 2.92}, "neighbours": {"Rb1": "6 H (4 at 2.95 and 2 at 3.00 Å) [RbH₆ octahedron]", "Rb2": "6 H (2 at 2.92, 2 at 2.95 and 2 at 2.98 Å) [RbH₆ octahedron]", "K": "6 H (4 at 2.86 and 2 at 2.95 Å) [KH₆ octahedron, angles 87 to 93°]", "H1": "4 Rb at 2.92 Å and 2 K at 2.95 Å", "H2": "2 K at 2.86 Å and 4 Rb (2 at 2.95 and 2 at 3.00 Å)", "H3": "6 Rb (4 at 2.95 and 2 at 2.98 Å)"}, "lowest_mixture_of_other_formulas": [{"formula": "RbH", "space_group": "Fm-3m", "share_of_atoms": 0.8, "formation_energy_eV_per_atom": -0.279, "structure_is_from": "the Materials Project"}, {"formula": "KH", "space_group": "Fm-3m", "share_of_atoms": 0.2, "formation_energy_eV_per_atom": -0.309, "structure_is_from": "the Materials Project"}], "energy_above_that_mixture_meV_per_atom": 3}, "notes_on_the_results": {"notes": ["Another structure of this formula, one from Alexandria in space group R-3m, lies 1 meV per atom below the crystal, which counts as a tie, and has nearly the same volume.", "No moments survive from a start with parallel spins.", "The band gap is direct, at the zone-boundary point k = (0.5, 0.5, 0). Here k is in the reciprocal axes of the conventional cell."], "on_the_method": {"known_error": "On compounds with a large volume per atom in our tests, it missed measured formation enthalpies by 0.06 eV per atom and volumes by 1.7% on average. Its competing phases and elements may have used any of our builds. Put on one zero, their energies agreed within 0.13 meV per atom in nine of ten, but about one magnetic run in fifty ended in another state."}}, "run_times": {"relaxation_and_ground_state": ["The learned potential PET-MAD, first guess at the structure, which DFT may not use (10 atoms): 9 s on 4 vCPUs (AMD EPYC).", "r²SCAN+rVV10 single point, 2 runs (10 atoms): 11 s (40 k-points, spin-polarised) and 13 s (200 k-points) on 4 vCPUs (Intel Xeon).", "r²SCAN+rVV10 relaxation (10 atoms, 40 k-points, 5 steps): 14 s on 4 vCPUs (Intel Xeon).", "r²SCAN+rVV10 single point with band energies (10 atoms, 40 k-points, bands at 61 k-points): 5 s on 16 vCPUs (Intel Xeon).", "r²SCAN+rVV10 single point with band energies (10 atoms, 40 k-points, bands at 30 k-points): 11 s on 4 vCPUs (Intel Xeon).", "Together these used 5.2 vCPU-minutes."]}}